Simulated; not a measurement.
{"material": "amorphous Zn₅₁Sn₄₉ oxide", "nominal_atomic_percent": {"O": 59.84, "Sn": 19.68, "Zn": 20.48}, "how_its_cells_were_made": "The learned potential PET-MAD-S 1.6 cooled 6 melts of about 102 atoms (starting temperature 3200 to 3700 K) at 70 to 82 K/ps, with its pressure corrected to DFT's, to 45% of their starting temperature, and then to 300 K in a few ps. VASP, in r²SCAN+rVV10 without spin, then relaxed each glass's atoms and volume at 0 K. Springs kept the hot anions from pairing. So fast a quench leaves more disorder than a real glass has, and the composition may really crystallise or unmix.", "cell": "Number 4 of 6. One cell's values scatter about the glass's.", "atoms_in_the_cell": {"O": 61, "Sn": 20, "Zn": 21}, "structure": {"method": "A learned potential's quench, last relaxed in r²SCAN+rVV10 by our DFT code.", "cubic_cell_side_angstrom": 10.759, "positions_angstrom": {"O": [[7.28, 2.12, 7.59], [7.11, 4.81, 6.93], [1.23, 9.01, 2.54], [4.37, 2.11, 8.23], [5.52, 0.11, 10.12], [5.07, 3.93, 3.41], [10.31, 2.62, 0.44], [4.27, 4.58, 6.37], [9.72, 7.35, 2.44], [10.17, 2.23, 6.34], [3.22, 9.85, 4.83], [4.06, 6.89, 3.8], [9.41, 5.53, 6.1], [5.17, 10.28, 7.08], [2.7, 0.86, 2.33], [8.45, 7.62, 7.62], [2.55, 6.19, 9.08], [2.34, 2.07, 5.44], [6.98, 4.83, 1.83], [7.58, 0.72, 4.77], [2.72, 0.59, 10.26], [4.55, 5.49, 1.0], [5.33, 2.17, 5.59], [1.74, 3.08, 8.66], [2.48, 3.5, 3.17], [6.34, 7.58, 1.65], [5.98, 7.55, 6.39], [7.14, 6.28, 4.08], [3.33, 7.81, 6.73], [10.71, 10.15, 5.33], [8.09, 3.46, 4.61], [5.11, 2.74, 0.45], [6.76, 10.15, 1.42], [8.57, 10.62, 7.47], [2.43, 3.27, 0.45], [3.84, 9.17, 1.54], [0.45, 0.31, 0.71], [6.26, 7.99, 9.62], [0.14, 0.97, 8.71], [1.06, 7.52, 4.63], [1.44, 8.46, 10.62], [10.39, 1.7, 3.28], [9.56, 3.47, 8.66], [7.47, 3.04, 10.4], [9.25, 8.23, 10.7], [8.48, 0.65, 10.48], [8.95, 8.21, 5.14], [1.67, 6.29, 1.57], [5.25, 1.37, 2.76], [1.52, 5.09, 6.81], [5.66, 9.41, 4.02], [7.81, 5.6, 10.11], [7.81, 1.87, 2.17], [2.46, 0.22, 7.34], [10.67, 5.64, 10.13], [0.66, 8.44, 7.47], [3.84, 9.0, 9.3], [9.13, 9.99, 2.65], [9.75, 4.67, 1.75], [0.32, 4.56, 4.0], [5.09, 4.54, 9.05]], "Sn": [[6.55, 2.43, 3.93], [2.1, 10.02, 1.0], [9.63, 9.05, 6.9], [0.06, 7.23, 0.64], [6.65, 1.32, 0.54], [1.21, 1.85, 7.11], [5.45, 8.97, 0.35], [5.58, 5.96, 2.77], [9.54, 0.97, 1.55], [7.67, 6.55, 6.02], [0.43, 5.84, 5.43], [9.22, 4.23, 10.54], [8.92, 1.51, 8.67], [4.57, 8.31, 5.21], [1.15, 1.88, 10.27], [4.05, 0.18, 8.72], [5.66, 3.46, 7.32], [3.82, 2.67, 1.96], [6.17, 4.62, 10.74], [10.38, 8.79, 3.77]], "Zn": [[8.08, 7.36, 9.45], [9.54, 3.53, 3.43], [4.24, 10.44, 3.12], [8.76, 3.71, 6.64], [0.94, 5.0, 8.64], [8.11, 8.5, 1.45], [6.8, 0.45, 6.58], [5.28, 8.32, 8.03], [3.33, 5.91, 7.28], [2.1, 8.14, 8.8], [1.05, 4.54, 2.19], [1.87, 9.29, 6.17], [7.26, 10.13, 3.4], [2.38, 7.48, 3.02], [3.57, 3.7, 4.86], [3.63, 3.34, 9.56], [9.49, 1.02, 4.99], [1.51, 1.77, 3.69], [8.47, 5.83, 2.7], [3.89, 0.74, 5.84], [2.98, 5.99, 0.12]]}}, "density": {"method": "The volume that VASP's r²SCAN+rVV10 gave after the learned potential's quench.", "known_error": "It was 4% from the measured density (root mean square) in 45 oxide glasses and dense films.", "g_per_cm3": 6.3}, "thermal_conductivity": {"method": "Calculated by the harmonic theory of Allen and Feldman, in r²SCAN+rVV10 without spin, by our plane-wave PAW DFT code. That relaxed the cell's atoms again at its volume, to 0.003 eV/Å, and found its force constants by perturbation theory, at 500 eV and Γ. They were interpolated to 4×4×4 wavevectors, with the long-ranged forces of the Born charges. A mode's diffusivity sums its couplings to the others by the heat flux, and we gave that sum's delta function a Gaussian's standard deviation of 0.97 meV, which is four spacings of the lower half of the modes. The modes have Bose–Einstein statistics, and the structure is frozen at every temperature. Anharmonicity, the long free paths of sound waves, any electrons' heat and a film's interfaces are left out.", "known_error": "It usually reads low, and it failed its check on films. For about 55 bulk oxide glasses at room temperature, it gave a median 0.8 of the measured value, and 0.65 to 1.1 for eight in ten. About a quarter of those were measured as diffusivities, which we multiplied by our own heat capacities. For 19 oxide and nitride films the median was 0.8 too, but that range was 0.5 to 1.6, and it predicted the changes between one laboratory's films no better than assuming none. In–Zn and In–Ga–Zn oxides read 0.45 to 0.75, and no oxide of Hf or Zr could be checked. Other temperatures are nearly unchecked, and the cold values can be much lower still, as Si₃N₄'s was at 100 K.", "cautions": ["Some of these results are doubtful; see the notes after them."], "at_300_k_w_per_m_k": 0.848, "along_x_y_and_z_at_300_k_w_per_m_k": [0.952, 0.736, 0.856], "by_temperature_w_per_m_k": {"100 K": 0.479, "150 K": 0.63, "200 K": 0.732, "250 K": 0.801, "300 K": 0.848, "400 K": 0.905, "500 K": 0.936, "600 K": 0.954}, "notes_on_the_results": {"cautions": ["In this cell, the Bragg reflections are near or over our limit for a glass, so there may be some crystalline order."]}}, "dielectric_response": {"method": "Perturbation theory in r²SCAN+rVV10 by our DFT code, on a shifted 2×2×2 mesh, with the ions' part from the harmonic modes at Γ. One soft mode can dominate that part in a cell.", "known_error": "These weren't themselves checked against measurements. In 356 oxide cells both constants were a median 2% above those of a method in VASP, whose static constant erred by about 25% against measured oxides. That one was 1.6 to 1.8 times too high for five of nine films with much La or Zr, and only 0.4 to 0.6 of the four highest measured constants, those of Nb₂O₅, SrTa₂O₆, LaLuO₃ and a bismuth borate.", "electronic_dielectric_constant": 4.27, "static_dielectric_constant": 15.8, "mean_born_charges_e": {"O": -2.08, "Sn": 4.03, "Zn": 2.2}}, "run_times": ["r²SCAN+rVV10 relaxation, perturbation theory with a field and Allen–Feldman sums in our DFT code (102 atoms): 815 s on 16 vCPUs (AMD EPYC)."]}